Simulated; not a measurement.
{"material": "La₀.₅Bi₀.₅LuO₃/SrZrO₃ on SrZrO₃(001)", "family": "junctions of perovskite oxides", "design": {"substrate": "SrZrO3", "face": "001", "first": "La0.5Bi0.5LuO3", "second": "SrZrO3"}, "junction": "La₀.₅Bi₀.₅LuO₃/SrZrO₃ on SrZrO₃(001)", "structure": "perovskite", "substrate": "SrZrO₃", "face": "(001)", "method": {"program": "dft", "version": "0.2.0 for most permittivities and relaxations of superlattices", "settings": "PAW at 520 eV. Each layer is relaxed in r²SCAN as a strained bulk crystal. Its band edges are those of a dielectric-dependent hybrid, which is PBE0 with its share of exact exchange set once to the inverse of the layer's electronic permittivity in r²SCAN. r²SCAN adds the shifts from a finer k-mesh and from spin–orbit coupling. The potentials at the atoms of an r²SCAN superlattice line up the two layers, whose middles are held while the interfaces relax, and the barriers are the mean of its two interfaces'."}, "check_against_measurements": {"summary": "The barrier for holes was compared with five measured junctions (Schafranek et al., 2011; Treske et al., 2015; Baniecki et al., 2017; Kim et al., 2019; Hoffmann et al., 2026), which are too few for a verdict. Two of the five are photoemission values that their authors think 0.3 and 0.4 eV too small, and two more junctions were left out since laboratories disagree. Its mean error was 0.58 eV in a value, more than the measured values' mean size of 0.34 eV, and 0.43 eV in a change between two junctions, which beats predicting no change (0.73 eV) only through one of the five. Two barriers calculated as 1.1 eV were measured as 0.16 and 0.30 eV, and one calculated as −0.54 eV as 0.15 eV. HSE06, which hadn't been chosen beforehand, did better on the same five, with 0.37 eV in a value and 0.16 eV in a change. The barrier for electrons did worse than predicting no change, with a mean error of 1.2 eV on six junctions, whose values were derived from valence offsets and gaps, or from tunnelling fits that their authors call underestimates (Kim et al., 2017 and 2019; Cho et al., 2021). Alloys and the gaps are unchecked.", "properties": {"barrier for holes": {"bar": "missed, with too few cases, an error in a change of 0.43 eV, against a bar of 0.35 and 0.73 for predicting no change, and an error in a value of 0.58 eV, against a bar of 0.17", "least_change_taken_as_resolved": "0.75 eV"}}, "failed": {"barrier for electrons": "an error in a change of 0.83 eV, against a bar of 0.13 and 0.27 for predicting no change"}}, "warnings": "An alloy is one small ordered cell, the interfaces are undoped, and the atoms don't vibrate. Whether a layer could be grown, or would relax its strain, separate or take another structure, is untested. Each bulk layer keeps a centre of inversion, so a ferroelectric is calculated unpolarised. The superlattice's free planes can polarise. In five junctions with a titanate, barring their moves in the plane changed the r²SCAN line-up by up to 0.05 eV. Relaxed in the DFT code's r²SCAN, eleven alloys' lattice constants lay from 0.1% below to 0.8% above the interpolated ones, so an alloy's strains can be out by that much. Two B cations in equal amounts are in rock-salt order, whose gap may be far from a random alloy's. The layers share an AO plane at one interface and a BO₂ plane at the other, and the barriers are the mean of the two. Those planes leave no charge even where the cations' valences differ, so any electron gas is left out.", "definitions": "The barrier for electrons is the second layer's conduction edge less the first's, and that for holes is the first's valence edge less the second's. Of the four methods, the last is the result, and the only one that the check against measurements speaks of. The substrate only sets the lattice in the plane. Strain is positive under tension, against a lattice that in an alloy is interpolated linearly between calculated ones.", "barriers_from_the_first_layer_into_the_second_eV": {"r²SCAN": {"electrons": -0.094, "holes": 0.826}, "HSE06": {"electrons": -0.037, "holes": 1.017}, "dielectric-dependent hybrid": {"electrons": 0.057, "holes": 1.181}, "that hybrid with spin–orbit coupling": {"electrons": 0.764, "holes": 1.223}}, "calculated_alignment": "straddling (type I)", "layers": [{"material": "La₀.₅Bi₀.₅LuO₃", "is_an_ordered_model_of_an_alloy": true, "strains_along_the_cell_vectors_in_the_plane_percent": [-1.47, -1.47], "principal_strains_in_the_plane_percent": [-1.47, -1.47], "strain_along_the_growth_percent": 1.52, "mean_bonds_A": {"Lu–O": 2.209}, "mean_B_O_B_angles_degrees": {"in the plane": 139.5, "across the plane": 141.1}, "electronic_permittivity_r2scan": 4.93, "share_of_exact_exchange": 0.203, "orbitals_of_the_edges_r2scan": {"valence": {"O 2p": 0.769, "Lu 4f": 0.074, "La 4f": 0.006, "Bi 6s": 0.134, "Bi 6p": 0.005}, "conduction": {"O 2s": 0.068, "O 2p": 0.178, "Lu 5d": 0.175, "La 5d": 0.016, "La 4f": 0.026, "Bi 6s": 0.011, "Bi 6p": 0.515}}, "gap_eV": {"r²SCAN": 3.551, "HSE06": 4.322, "dielectric-dependent hybrid": 4.694, "that hybrid with spin–orbit coupling": 3.939}, "structure_before_relaxing_A": {"symbols": ["O", "O", "O", "O", "O", "O", "O", "O", "O", "O", "O", "O", "Lu", "Lu", "Lu", "Lu", "La", "Bi", "La", "Bi"], "cell": [[5.812, 0.0, 0.0], [0.0, 5.812, 0.0], [0.0, 0.0, 8.417709]], "positions": [[1.3077, 1.5983, -0.210429], [4.2137, 1.3077, 0.210429], [1.5983, 4.5043, -0.210429], [4.5043, 4.2137, 0.210429], [0.290619, 0.0, 2.104427], [2.615381, 2.906, 2.104427], [1.3077, 1.5983, 4.419283], [4.2137, 1.3077, 3.998426], [1.5983, 4.5043, 4.419283], [4.5043, 4.2137, 3.998426], [-0.290619, 0.0, 6.313282], [3.196619, 2.906, 6.313282], [0.0, 0.0, 0.0], [2.906, 2.906, 0.0], [0.0, 0.0, 4.208855], [2.906, 2.906, 4.208855], [2.906, 0.0, 2.104427], [0.0, 2.906, 2.104427], [2.906, 0.0, 6.313282], [0.0, 2.906, 6.313282]]}, "structure_after_relaxing_A": {"symbols": ["O", "O", "O", "O", "O", "O", "O", "O", "O", "O", "O", "O", "Lu", "Lu", "Lu", "Lu", "La", "Bi", "La", "Bi"], "cell": [[5.812, 0.0, 0.0], [0.0, 5.812, 0.0], [0.0, 0.0, 8.469689]], "positions": [[1.100324, 1.806456, 7.844319], [3.946549, 1.060159, 0.435525], [1.865451, 4.751841, 8.034164], [4.711676, 4.005544, 0.62537], [0.660767, 0.23151, 2.117422], [2.144688, 3.142222, 2.117422], [1.100324, 1.806456, 4.860215], [3.946549, 1.060159, 3.79932], [1.865451, 4.751841, 4.670369], [4.711676, 4.005544, 3.609474], [5.151233, -0.23151, 6.352267], [3.667312, 2.669778, 6.352267], [-0.0, 0.0, 0.0], [2.906, 2.906, -0.0], [-0.0, 0.0, 4.234844], [2.906, 2.906, 4.234844], [2.948279, -0.244828, 2.117422], [-0.078634, 2.72707, 2.117422], [2.863721, 0.244828, 6.352267], [0.078634, 3.08493, 6.352267]]}}, {"material": "SrZrO₃", "is_an_ordered_model_of_an_alloy": false, "strains_along_the_cell_vectors_in_the_plane_percent": [0.0, 0.0], "principal_strains_in_the_plane_percent": [0.0, 0.0], "strain_along_the_growth_percent": -0.1, "mean_bonds_A": {"Zr–O": 2.1}, "mean_B_O_B_angles_degrees": {"in the plane": 156.2, "across the plane": 155.5}, "electronic_permittivity_r2scan": 4.25, "share_of_exact_exchange": 0.236, "orbitals_of_the_edges_r2scan": {"valence": {"O 2p": 0.979, "Sr 5s": 0.009}, "conduction": {"O 2p": 0.024, "Zr 4d": 0.976}}, "gap_eV": {"r²SCAN": 4.283, "HSE06": 5.302, "dielectric-dependent hybrid": 5.932, "that hybrid with spin–orbit coupling": 5.925}, "structure_before_relaxing_A": {"symbols": ["O", "O", "O", "O", "O", "O", "O", "O", "O", "O", "O", "O", "Zr", "Zr", "Zr", "Zr", "Sr", "Sr", "Sr", "Sr"], "cell": [[5.812, 0.0, 0.0], [0.0, 5.812, 0.0], [0.0, 0.0, 8.22]], "positions": [[1.3077, 1.5983, -0.205485], [4.2137, 1.3077, 0.205485], [1.5983, 4.5043, -0.205485], [4.5043, 4.2137, 0.205485], [0.290621, 0.0, 2.055], [2.615379, 2.906, 2.055], [1.3077, 1.5983, 4.315485], [4.2137, 1.3077, 3.904515], [1.5983, 4.5043, 4.315485], [4.5043, 4.2137, 3.904515], [-0.290621, 0.0, 6.165], [3.196621, 2.906, 6.165], [0.0, 0.0, 0.0], [2.906, 2.906, 0.0], [0.0, 0.0, 4.11], [2.906, 2.906, 4.11], [2.906, 0.0, 2.055], [0.0, 2.906, 2.055], [2.906, 0.0, 6.165], [0.0, 2.906, 6.165]]}, "structure_after_relaxing_A": {"symbols": ["O", "O", "O", "O", "O", "O", "O", "O", "O", "O", "O", "O", "Zr", "Zr", "Zr", "Zr", "Sr", "Sr", "Sr", "Sr"], "cell": [[5.812, 0.0, 0.0], [0.0, 5.812, 0.0], [0.0, 0.0, 8.211578]], "positions": [[1.249176, 1.657868, 7.889033], [4.155176, 1.248132, 0.322545], [1.656824, 4.563868, 7.889033], [4.562824, 4.154132, 0.322545], [0.433001, 0.10454, 2.052894], [2.472999, 3.01054, 2.052894], [1.249176, 1.657868, 4.428333], [4.155176, 1.248132, 3.783244], [1.656824, 4.563868, 4.428333], [4.562824, 4.154132, 3.783244], [5.378999, -0.10454, 6.158683], [3.339001, 2.80146, 6.158683], [0.0, 0.0, 0.0], [2.906, 2.906, 0.0], [0.0, 0.0, 4.105789], [2.906, 2.906, 4.105789], [2.941757, -0.168638, 2.052894], [-0.035757, 2.737362, 2.052894], [2.870243, 0.168638, 6.158683], [0.035757, 3.074638, 6.158683]]}}], "superlattice": {"thicknesses_A": {"La₀.₅Bi₀.₅LuO₃": 23.3, "SrZrO₃": 26.7}, "atoms_held": [1, 3, 6, 8, 11, 14, 17, 20, 23, 26, 29, 31, 34, 36, 39, 42, 45, 48, 51, 53, 56, 59, 63, 66, 70, 73, 76, 79, 82, 85, 89, 92, 95, 98, 102, 105, 108, 111, 115, 118], "structure_before_relaxing_A": {"symbols": ["O", "O", "O", "O", "O", "O", "O", "O", "O", "O", "O", "O", "O", "O", "O", "O", "O", "O", "O", "O", "O", "O", "O", "O", "O", "O", "O", "O", "O", "O", "O", "O", "O", "Lu", "Lu", "Lu", "Lu", "Lu", "Lu", "Lu", "Lu", "Lu", "Lu", "Lu", "La", "La", "La", "Bi", "Bi", "Bi", "La", "La", "Bi", "Bi", "Bi", "O", "O", "O", "O", "O", "O", "O", "O", "O", "O", "O", "O", "O", "O", "O", "O", "O", "O", "O", "O", "O", "O", "O", "O", "O", "O", "O", "O", "O", "O", "O", "O", "O", "O", "O", "O", "O", "O", "O", "Zr", "Zr", "Zr", "Zr", "Zr", "Zr", "Zr", "Zr", "Zr", "Zr", "Zr", "Zr", "Zr", "Sr", "Sr", "Sr", "Sr", "Sr", "Sr", "Sr", "Sr", "Sr", "Sr", "Sr", "Sr", "Sr"], "cell": [[5.812, 0.0, 0.0], [0.0, 5.812, 0.0], [0.0, 0.0, 49.979273]], "positions": [[1.100324, 1.806456, 49.353903], [1.100324, 1.806456, 7.844319], [1.100324, 1.806456, 16.314008], [3.946549, 1.060159, 8.905214], [3.946549, 1.060159, 17.374903], [1.865451, 4.751841, 49.543748], [1.865451, 4.751841, 8.034164], [1.865451, 4.751841, 16.503853], [4.711676, 4.005544, 9.095059], [4.711676, 4.005544, 17.564748], [0.660767, 0.23151, 2.117422], [0.660767, 0.23151, 10.587111], [0.660767, 0.23151, 19.0568], [2.144688, 3.142222, 2.117422], [2.144688, 3.142222, 10.587111], [2.144688, 3.142222, 19.0568], [1.100324, 1.806456, 4.860215], [1.100324, 1.806456, 13.329904], [1.100324, 1.806456, 21.799593], [3.946549, 1.060159, 3.79932], [3.946549, 1.060159, 12.269009], [3.946549, 1.060159, 20.738698], [1.865451, 4.751841, 4.670369], [1.865451, 4.751841, 13.140058], [1.865451, 4.751841, 21.609747], [4.711676, 4.005544, 3.609474], [4.711676, 4.005544, 12.079163], [4.711676, 4.005544, 20.548852], [5.151233, 5.58049, 6.352267], [5.151233, 5.58049, 14.821956], [3.667312, 2.669778, 6.352267], [3.667312, 2.669778, 14.821956], [3.667312, 2.669778, 23.291645], [0.0, 0.0, 0.0], [0.0, 0.0, 8.469689], [0.0, 0.0, 16.939378], [2.906, 2.906, 8.469689], [2.906, 2.906, 16.939378], [0.0, 0.0, 4.234844], [0.0, 0.0, 12.704533], [0.0, 0.0, 21.174222], [2.906, 2.906, 4.234844], [2.906, 2.906, 12.704533], [2.906, 2.906, 21.174222], [2.948279, 5.567172, 2.117422], [2.948279, 5.567172, 10.587111], [2.948279, 5.567172, 19.0568], [5.733366, 2.72707, 2.117422], [5.733366, 2.72707, 10.587111], [5.733366, 2.72707, 19.0568], [2.863721, 0.244828, 6.352267], [2.863721, 0.244828, 14.821956], [0.078634, 3.08493, 6.352267], [0.078634, 3.08493, 14.821956], [0.078634, 3.08493, 23.291645], [1.249176, 1.657868, 25.021995], [1.249176, 1.657868, 33.233573], [1.249176, 1.657868, 41.445151], [4.155176, 1.248132, 25.667085], [4.155176, 1.248132, 33.878663], [4.155176, 1.248132, 42.090241], [4.155176, 1.248132, 0.322545], [1.656824, 4.563868, 25.021995], [1.656824, 4.563868, 33.233573], [1.656824, 4.563868, 41.445151], [4.562824, 4.154132, 25.667085], [4.562824, 4.154132, 33.878663], [4.562824, 4.154132, 42.090241], [4.562824, 4.154132, 0.322545], [0.433001, 0.10454, 27.397434], [0.433001, 0.10454, 35.609012], [0.433001, 0.10454, 43.82059], [2.472999, 3.01054, 27.397434], [2.472999, 3.01054, 35.609012], [2.472999, 3.01054, 43.82059], [1.249176, 1.657868, 29.772873], [1.249176, 1.657868, 37.984451], [1.249176, 1.657868, 46.196029], [4.155176, 1.248132, 29.127784], [4.155176, 1.248132, 37.339362], [4.155176, 1.248132, 45.55094], [1.656824, 4.563868, 29.772873], [1.656824, 4.563868, 37.984451], [1.656824, 4.563868, 46.196029], [4.562824, 4.154132, 29.127784], [4.562824, 4.154132, 37.339362], [4.562824, 4.154132, 45.55094], [5.378999, 5.70746, 23.291645], [5.378999, 5.70746, 31.503223], [5.378999, 5.70746, 39.714801], [5.378999, 5.70746, 47.926379], [3.339001, 2.80146, 31.503223], [3.339001, 2.80146, 39.714801], [3.339001, 2.80146, 47.926379], [0.0, 0.0, 25.34454], [0.0, 0.0, 33.556118], [0.0, 0.0, 41.767696], [2.906, 2.906, 25.34454], [2.906, 2.906, 33.556118], [2.906, 2.906, 41.767696], [2.906, 2.906, 0.0], [0.0, 0.0, 29.450329], [0.0, 0.0, 37.661907], [0.0, 0.0, 45.873485], [2.906, 2.906, 29.450329], [2.906, 2.906, 37.661907], [2.906, 2.906, 45.873485], [2.941757, 5.643362, 27.397434], [2.941757, 5.643362, 35.609012], [2.941757, 5.643362, 43.82059], [5.776243, 2.737362, 27.397434], [5.776243, 2.737362, 35.609012], [5.776243, 2.737362, 43.82059], [2.870243, 0.168638, 23.291645], [2.870243, 0.168638, 31.503223], [2.870243, 0.168638, 39.714801], [2.870243, 0.168638, 47.926379], [0.035757, 3.074638, 31.503223], [0.035757, 3.074638, 39.714801], [0.035757, 3.074638, 47.926379]]}, "structure_after_relaxing_A": {"symbols": ["O", "O", "O", "O", "O", "O", "O", "O", "O", "O", "O", "O", "O", "O", "O", "O", "O", "O", "O", "O", "O", "O", "O", "O", "O", "O", "O", "O", "O", "O", "O", "O", "O", "Lu", "Lu", "Lu", "Lu", "Lu", "Lu", "Lu", "Lu", "Lu", "Lu", "Lu", "La", "La", "La", "Bi", "Bi", "Bi", "La", "La", "Bi", "Bi", "Bi", "O", "O", "O", "O", "O", "O", "O", "O", "O", "O", "O", "O", "O", "O", "O", "O", "O", "O", "O", "O", "O", "O", "O", "O", "O", "O", "O", "O", "O", "O", "O", "O", "O", "O", "O", "O", "O", "O", "O", "Zr", "Zr", "Zr", "Zr", "Zr", "Zr", "Zr", "Zr", "Zr", "Zr", "Zr", "Zr", "Zr", "Sr", "Sr", "Sr", "Sr", "Sr", "Sr", "Sr", "Sr", "Sr", "Sr", "Sr", "Sr", "Sr"], "cell": [[5.812, 0.0, 0.0], [0.0, 5.812, 0.0], [0.0, 0.0, 49.979273]], "positions": [[1.179185, 1.830785, 49.623581], [1.100324, 1.806456, 7.844319], [1.100869, 1.800337, 16.315003], [3.946549, 1.060159, 8.905214], [3.924951, 1.040079, 17.356949], [1.876134, 4.702593, 49.723139], [1.865451, 4.751841, 8.034164], [1.86254, 4.748078, 16.505807], [4.711676, 4.005544, 9.095059], [4.719282, 3.990638, 17.564694], [0.647636, 0.245251, 2.157372], [0.660767, 0.23151, 10.587111], [0.636531, 0.191829, 19.074107], [2.205538, 3.121797, 2.098621], [2.144688, 3.142222, 10.587111], [2.124494, 3.160664, 19.055891], [1.115339, 1.797522, 4.870966], [1.100324, 1.806456, 13.329904], [1.040464, 1.780091, 21.743273], [3.966113, 1.071337, 3.788864], [3.946549, 1.060159, 12.269009], [3.815483, 0.973832, 20.806098], [1.8868, 4.763228, 4.640011], [1.865451, 4.751841, 13.140058], [1.541263, 4.498178, 21.810263], [4.706029, 4.009499, 3.577678], [4.711676, 4.005544, 12.079163], [4.619899, 4.016067, 20.53959], [5.147339, 5.581367, 6.358547], [5.151233, 5.58049, 14.821956], [3.673251, 2.666794, 6.35176], [3.667312, 2.669778, 14.821956], [3.499676, 2.788441, 23.323319], [0.035434, 0.027524, 0.040501], [0.0, 0.0, 8.469689], [-0.00301, 0.002382, 16.942835], [2.906, 2.906, 8.469689], [2.903678, 2.90109, 16.937109], [-0.004661, -0.010122, 4.244178], [0.0, 0.0, 12.704533], [-0.06887, 0.0273, 21.187991], [2.917762, 2.907303, 4.225247], [2.906, 2.906, 12.704533], [2.877783, 2.86334, 21.219073], [2.93778, 5.578705, 2.126937], [2.948279, 5.567172, 10.587111], [2.938339, 5.557276, 19.023144], [5.719177, 2.71669, 2.0494], [5.733366, 2.72707, 10.587111], [5.739465, 2.766281, 19.096502], [2.8608, 0.245998, 6.348168], [2.863721, 0.244828, 14.821956], [0.082654, 3.071363, 6.34766], [0.078634, 3.08493, 14.821956], [0.219131, 3.216498, 23.242677], [1.240847, 1.673313, 24.925137], [1.249176, 1.657868, 33.233573], [1.248128, 1.661495, 41.445914], [4.146588, 1.265997, 25.733915], [4.155176, 1.248132, 33.878663], [4.153388, 1.251246, 42.089337], [4.026418, 1.230707, 0.503338], [1.596719, 4.521468, 24.970478], [1.656824, 4.563868, 33.233573], [1.657077, 4.565818, 41.448935], [4.502144, 4.214967, 25.798207], [4.562824, 4.154132, 33.878663], [4.560299, 4.156206, 42.088315], [4.634587, 4.039618, 0.563979], [0.453797, 0.129717, 27.385954], [0.433001, 0.10454, 35.609012], [0.430196, 0.11028, 43.817618], [2.454811, 2.997101, 27.394652], [2.472999, 3.01054, 35.609012], [2.473157, 3.008679, 43.823657], [1.253998, 1.661783, 29.779703], [1.249176, 1.657868, 37.984451], [1.25644, 1.663773, 46.199139], [4.16471, 1.257466, 29.13587], [4.155176, 1.248132, 37.339362], [4.155127, 1.260251, 45.556569], [1.662838, 4.571345, 29.762193], [1.656824, 4.563868, 37.984451], [1.66139, 4.568038, 46.190908], [4.56324, 4.163696, 29.130346], [4.562824, 4.154132, 37.339362], [4.561903, 4.153779, 45.533201], [5.230669, 5.573064, 23.345306], [5.386124, 5.709248, 31.501142], [5.378999, 5.70746, 39.714801], [5.350155, 5.659887, 47.899501], [3.336914, 2.806624, 31.50334], [3.339001, 2.80146, 39.714801], [3.358682, 2.811683, 47.954977], [-0.053748, 0.024292, 25.328102], [0.0, 0.0, 33.556118], [-0.000775, 0.001894, 41.77032], [2.965469, 2.924351, 25.335624], [2.906, 2.906, 33.556118], [2.90617, 2.908214, 41.763332], [2.845667, 2.911438, -0.004304], [0.006729, 0.005764, 29.442928], [0.0, 0.0, 37.661907], [-0.00797, 0.010612, 45.887461], [2.90609, 2.906708, 29.443791], [2.906, 2.906, 37.661907], [2.906417, 2.920341, 45.864415], [2.940822, 5.645306, 27.435838], [2.941757, 5.643362, 35.609012], [2.937095, 5.651889, 43.816457], [5.786405, 2.75161, 27.4124], [5.776243, 2.737362, 35.609012], [5.77691, 2.73998, 43.81], [2.811687, 0.214063, 23.280965], [2.873915, 0.169142, 31.503906], [2.870243, 0.168638, 39.714801], [2.877605, 0.197512, 47.891075], [0.033969, 3.076237, 31.502924], [0.035757, 3.074638, 39.714801], [0.021677, 3.112081, 47.868088]]}}, "run_times": ["r²SCAN relaxation of a strained layer in the DFT code, 4 runs (20 atoms): 45 to 131 s each on 16 vCPUs (AMD EPYC, Intel Xeon).", "r²SCAN bands and permittivity of a strained layer in the DFT code, 2 runs (20 atoms): 98 to 216 s each on 16 vCPUs (Intel Xeon).", "r²SCAN, HSE06, dielectric-dependent hybrid and spin–orbit levels of a strained layer in the DFT code, 2 runs (20 atoms): 235 to 463 s each on 16 vCPUs (Intel Xeon).", "r²SCAN relaxation of the superlattice (120 atoms): 485 s on 16 vCPUs (Intel Xeon)."]}